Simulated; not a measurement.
{"formula": "NaB3O5", "space_group": "Pna2_1", "property": "orbital make-up of the electronic states", "method": {"name": "r²SCAN, with Löwdin's projections of the states", "program": "our DFT code", "known_error": "In our tests on 61 crystals, our DFT code and VASP agreed within 0.05 eV on a centre and 1 point on a share nine times in ten, but another choice of orbitals often changes a share by 10 to 60% of itself, and typically moves a centre by 0.1 eV, or by 0.3 for an early metal's d and 0.7 for a metal's p."}, "notes": ["Our DFT code projects the states on free atoms' orbitals, made orthogonal by Löwdin's method, and our own script averages over energy, so counts and shares are approximate.", "A shell's centre is the mean energy of the middle 80% of its filled states, over all its element's atoms, and its marks are the means around their 10% and 90% points. Its count includes its share of the bonds, so a formally empty shell has one too.", "What a shell has below the lowest energy that is counted, as in the 2s bands of N, O and F, is left out, so its count can be short.", "Energies are from the valence-band top, and states are counted down to −12 eV. A shell may have gaps between its marks, so its centre is a mean and needn't be a level. Weight in a distant band can pull a mark far out, and the centre too.", "The shares of the highest filled and the lowest empty state are means over any states that are degenerate with them. Those within 0.3 eV can differ, since a flatter band nearby can outweigh that state.", "The remaining notes are on the crystal's structure and ground state.", "The gap in r²SCAN is typically 20 to 30% too narrow, by our tests."], "caution": "Some of these results are doubtful; see the notes after them.", "structure": {"cell": {"a": 9.095, "b": 7.864, "c": 4.892}, "sites": [["Na", "4a", 0.0865, 0.0702, 0], ["B", "4a", 0.0006, 0.3538, 0.3346], ["B", "4a", 0.163, 0.7494, 0.1845], ["B", "4a", 0.1898, 0.4536, 0.0079], ["O", "4a", 0.0481, 0.7793, 1.001], ["O", "4a", 0.0818, 0.5045, 0.8052], ["O", "4a", 0.126, 0.3246, 0.1906], ["O", "4a", 0.181, 0.8815, 0.3655], ["O", "4a", 0.2385, 0.601, 0.1776]], "relaxed_in": "r²SCAN", "starting_structure": "a calculated one from the Open Quantum Materials Database"}, "values": {"filled_shells": {"B 2p": {"electrons_per_atom": 1.1, "centre_eV": -4.81, "lower_mark_eV": -7.1, "upper_mark_eV": -2.0}, "O 2p": {"electrons_per_atom": 4.9, "centre_eV": -2.83, "lower_mark_eV": -7.1, "upper_mark_eV": -0.4}}, "shares_within_0.3_eV_of_the_valence_band_top_percent": {"O 2p": 97, "B 2p": 1, "the rest": 1}, "shares_within_0.3_eV_of_the_conduction_band_bottom_percent": {"O 2p": 3, "B 2p": 1, "the rest": 96}, "shares_of_the_highest_filled_state_percent": {"O 2p": 98, "B 2p": 1, "the rest": 1}, "shares_of_the_lowest_empty_state_percent": {"O 2p": 1, "the rest": 99}}, "ground_state": {"method": "r²SCAN", "program": "our DFT code", "energy_above_hull_meV_per_atom": 5, "magnetic_order": "none"}, "notes_on_the_results": {"notes": ["The rest of the states lies in shells that aren't named, such as most elements' outer s, or in no orbital, as between the atoms. At the conduction-band bottom it is so large that the named shells are a poor description. Most metals' empty p shells aren't projected on, so their neighbours' counts and shares take in part of that weight."]}, "run_times": {"this_property": ["Our DFT code, r²SCAN single point with density of states (36 atoms, 60 k-points, 504-point k-mesh for the density of states): 2.1 min on 16 vCPUs (Intel Xeon)."]}}